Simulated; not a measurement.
{"formula": "YPd2Zn2", "space_group": "P2_1/m", "property": "orbital make-up of the electronic states", "method": {"name": "r²SCAN, with Löwdin's projections of the states", "program": "our DFT code", "known_error": "In our tests on 61 crystals, our DFT code and VASP agreed within 0.05 eV on a centre and 1 point on a share nine times in ten, but another choice of orbitals often changes a share by 10 to 60% of itself, and typically moves a centre by 0.1 eV, or by 0.3 for an early metal's d and 0.7 for a metal's p."}, "notes": ["Our DFT code projects the states on free atoms' orbitals, made orthogonal by Löwdin's method, and our own script averages over energy, so counts and shares are approximate.", "A shell's centre is the mean energy of the middle 80% of its filled states, over all its element's atoms, and its marks are the means around their 10% and 90% points. Its count includes its share of the bonds, so a formally empty shell has one too.", "In our tests against measurement (in arXiv:1505.05245 and arXiv:2007.11150), r²SCAN put the d states of Zn and Cd 1.6 to 3.2 eV too high.", "Energies are from the Fermi level, and states are counted down to −12 eV, or −17 for Y 4d and Zn 3d. A shell may have gaps between its marks, so its centre is a mean and needn't be a level. Weight in a distant band can pull a mark far out, and the centre too.", "Densities of states are of both spins, and are converged to about 5%, except beside narrow peaks and in dips. Those at the Fermi level are averaged over about 0.1 eV, so beside a steep edge they take in its tail.", "The d shell of Y is wide enough to take in part of the neighbours' states, so its weight in the filled states and at the Fermi level can be too high."], "caution": "Some of these results are doubtful; see the notes after them.", "values": {"filled_shells": {"Y 4d": {"electrons_per_atom": 2.2, "centre_eV": -2.69, "lower_mark_eV": -5.8, "upper_mark_eV": -0.3}, "Pd 4d": {"electrons_per_atom": 9.5, "centre_eV": -3.31, "lower_mark_eV": -4.8, "upper_mark_eV": -2.2}, "Zn 3d": {"electrons_per_atom": 10.0, "centre_eV": -7.38, "lower_mark_eV": -7.7, "upper_mark_eV": -7.0}}, "states_at_the_fermi_level_per_eV_per_atom": 0.47, "mean_states_per_eV_per_atom_in_ranges_from_the_fermi_level": {"−1.5 to 0 eV": 0.38, "−0.3 to 0 eV": 0.42, "0 to 0.3 eV": 0.5, "0 to 1.5 eV": 0.44}, "shares_at_the_fermi_level_percent": {"Y 4d": 37, "Pd 4d": 15, "Zn 3d": 1, "the rest": 47}, "states_at_the_fermi_level_per_eV_per_atom_of_its_element": {"Y 4d": 0.89, "Pd 4d": 0.18, "Zn 3d": 0.007}}, "structure": {"cell": {"a": 4.822, "b": 4.535, "c": 8.209, "beta": 98.92}, "sites": [["Y", "2e", 0.2156, 0.25, 0.265], ["Pd", "2e", 0.1188, 0.25, 0.9028], ["Pd", "2e", 0.7982, 0.25, 0.5105], ["Zn", "2e", 0.3288, 0.25, 0.6414], ["Zn", "2e", 0.6446, 0.25, 0.9923]], "relaxed_in": "r²SCAN", "starting_structure": "a calculated one from the Alexandria database"}, "ground_state": {"method": "r²SCAN", "program": "our DFT code", "energy_above_hull_meV_per_atom": 73, "magnetic_order": "none"}, "notes_on_the_results": {"notes": ["Within 1.5 eV of the Fermi level the density of states, per eV and atom and averaged over about 0.1 eV, is highest (0.54) at +0.55 eV. Within 1.5 eV of the Fermi level it is lowest (0.32) at −1.10 eV.", "The rest of the states lies in shells that aren't named, such as most elements' outer s, or in no orbital, as between the atoms. At the Fermi level it is so large that the named shells are a poor description. Most metals' empty p shells aren't projected on, so their neighbours' counts and shares take in part of that weight."]}, "run_times": {"this_property": ["Our DFT code, r²SCAN single point with density of states (10 atoms, 320 k-points, 1,680-point k-mesh for the density of states): 45 s on 16 vCPUs (AMD EPYC)."]}}